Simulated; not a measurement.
{"formula": "AgInCr4S8", "space_group": "F-43m", "property": "band gap", "method": {"name": "HSE06, without phonons or spin–orbit coupling", "program": "dft", "known_error": "In our tests on 44 magnetic insulators of 3d metals, HSE06 missed the measured gap, mostly an edge of absorption, by 0.7 eV on average, and was usually too wide."}, "notes": ["The least direct gap is taken within one spin.", "HSE06 can open a false gap in a magnetic chalcogenide, pnictide or intermetallic compound of V, Cr, Fe, Co or Ni that is really a metal, or make a real gap far too wide: in one of our tests three times the measured one.", "HSE06 with spin–orbit coupling isn't set up here for magnets.", "Spin–orbit coupling, which is left out, may change this gap.", "The remaining notes are on the crystal's structure and ground state.", "r²SCAN can choose the wrong magnetic order, or give one to a crystal that really has none."], "caution": "The crystal's structure or ground state is in some doubt; see the notes after the results.", "values": {"band_gap_eV": 1.29, "gap_type": "between opposite spins", "valence_top_at": "Γ", "conduction_bottom_at": "Γ", "least_direct_gap_eV": 1.36, "least_direct_gap_at": "Γ", "band_gap_with_spin_orbit_eV": null}, "structure": {"cell": {"a": 10.245}, "sites": [["Ag", "4a", 0, 0, 0], ["In", "4c", 0.25, 0.25, 0.25], ["Cr", "16e", 0.6291, 0.6291, 0.6291], ["S", "16e", 0.3891, 0.3891, 0.3891], ["S", "16e", 0.8606, 0.8606, 0.8606]], "relaxed_in": "r²SCAN", "starting_structure": "a calculated one from the Materials Project"}, "ground_state": {"method": "r²SCAN", "program": "dft", "energy_above_hull_meV_per_atom": 0, "band_gap_eV": 0.72, "magnetic_order": "ferromagnetic"}, "notes_on_the_results": {"notes": ["The valence top is in the majority spin, and the conduction bottom in the other.", "The remaining notes are on the crystal's structure and ground state.", "The gap depends on the magnetic order: on the k-points of the final runs in r²SCAN, an order with opposed spins at +5.1 meV per Cr has a gap about 0.7 eV wider than the given order's."]}, "run_times": {"this_property": ["HSE06 single point with band energies (14 atoms, 3×3×3 k-mesh, bands at 4 k-points, spin-polarised): 67 s on 16 vCPUs (AMD EPYC)."]}}